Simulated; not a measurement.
{"material": "amorphous Ti₃₀Al₂₉Hf₂₅Sr₁₆ oxide", "family": "amorphous high-κ oxides", "design": {"base": "Al", "second": "Hf", "second_percent": 25, "third": "Ti", "third_percent": 30, "fourth": "Sr", "fourth_percent": 16, "nitrogen": 0}, "nominal_atomic_percent": {"Al": 10.76, "Hf": 9.28, "O": 62.89, "Sr": 5.94, "Ti": 11.13}, "method": "One cell of this glass, which learned potentials quenched from the melt and DFT then relaxed. One cell's values scatter about the glass's. Springs kept the hot anions from pairing. So fast a quench leaves more disorder than a real glass has, and the composition may really crystallise or unmix. VASP then calculated the cells in r²SCAN+rVV10 at one k-point, without spin. A cell counts as relaxed if no force is over 0.15 eV/Å. A learned potential proposes how the ions follow a strain or a field, and directions in which it slides are pinned. That can leave one cell's modulus a fifth too high. The moduli are Voigt's averages, an upper bound. Neighbours are counted within 1.32 times the cation's usual distance to its three nearest anions, and their means are over the cations. The mean bond length averages each kind of bond's median. The formation energy is from the elements' crystals and molecules, whose runs had their own cutoff and k-meshes, with no correction. The electrons' responses are plain r²SCAN's. The spectrum is of independent electrons on a finer mesh, with the empty bands raised by HSE06's shift. Tauc's line is fitted where α is 30,000 to 200,000 per cm, and no gap is given where it ends well below the cells' lowest transitions. The index is at 633 nm, from ε∞ in a finite field, with that spectrum's dispersion.", "check_against_measurements": {"summary": "Against measurements on dense films and bulk glasses of oxides and oxynitrides, this method's mean error, and its root-mean-square error in a change, were: density 1% low and 5% (45 cases); Young's modulus 18% low and 21% (29 cases); index 1% high and 3% (34 cases); dielectric constant κ 3% low and 37% (76 cases); Tauc gap 13% low and 23% (31 cases, and 1 with no value). Over amorphous materials of all sorts, they were 1% high and 2% for 50 bond lengths, and 1% high and 13% for 53 coordination numbers. No formation energy or thermal conductivity was compared.", "properties": {"density": {"bar": "met", "least_change_taken_as_resolved": "12%"}, "Young's modulus": {"bar": "missed, with an error in a change of 21% (23% among films), against a bar of 11% and 64% for predicting no change", "least_change_taken_as_resolved": "26%"}, "refractive index": {"bar": "missed, with an error in a change of 4.1% among films, against a bar of 3.5% and 19% for predicting no change", "least_change_taken_as_resolved": "7%"}, "dielectric constant κ": {"bar": "missed, with an error in a change of 37% (45% among films), against a bar of 15% and 90% for predicting no change", "least_change_taken_as_resolved": "57%"}, "Tauc gap": {"bar": "missed, with an error in a change of 23%, against a bar of 9% and 39% for predicting no change", "least_change_taken_as_resolved": "26%"}, "mean bond length": {"bar": "missed, with an error in a change of 2.7% among films, against a bar of 2% and 22% for predicting no change", "least_change_taken_as_resolved": "4%"}, "mean coordination number": {"bar": "missed, with an error in a change of 13% (15% among films), against a bar of 10% and 69% for predicting no change", "least_change_taken_as_resolved": "17%"}}}, "atoms_in_the_cell": {"Al": 12, "Hf": 9, "O": 64, "Sr": 6, "Ti": 11}, "density_g_per_cm3": 5.225, "youngs_modulus_gpa": 108.278, "mean_coordination": 5.816, "mean_bond_length_angstrom": 2.093, "formation_energy_ev_per_atom": -3.393, "bulk_modulus_gpa": 98.081, "shear_modulus_gpa": 41.139, "failures": [], "structure_from_the_learned_potential": {"cubic_cell_side_angstrom": 10.853, "positions_angstrom": {"Al": [[7.119, 10.456, 2.678], [2.349, 9.186, 0.201], [2.259, 3.686, 1.26], [4.036, 9.362, 6.849], [10.71, 1.755, 6.077], [6.201, 2.906, 2.37], [0.154, 9.418, 9.74], [9.101, 9.65, 0.646], [1.195, 4.624, 6.666], [5.627, 6.21, 2.637], [2.217, 7.112, 5.571], [0.237, 3.864, 9.808]], "Hf": [[7.576, 10.116, 5.654], [10.446, 10.744, 3.713], [5.258, 4.469, 10.787], [4.938, 1.091, 4.387], [0.78, 9.875, 6.5], [8.06, 2.909, 5.431], [10.498, 6.194, 4.01], [5.381, 7.88, 0.221], [9.258, 0.749, 8.264]], "O": [[6.635, 7.211, 1.551], [8.927, 7.215, 4.683], [6.078, 4.694, 1.837], [1.802, 8.046, 1.467], [6.652, 3.124, 7.064], [7.461, 9.828, 1.118], [1.143, 3.121, 5.801], [10.352, 10.253, 1.732], [4.835, 4.232, 8.726], [10.665, 4.218, 3.377], [9.952, 2.461, 9.705], [10.842, 5.646, 5.952], [4.361, 2.015, 6.132], [9.042, 4.079, 1.054], [9.768, 2.131, 4.489], [7.894, 6.319, 8.245], [1.029, 0.906, 4.858], [3.984, 5.568, 3.196], [10.356, 9.457, 8.109], [0.221, 1.672, 2.414], [7.459, 0.151, 7.464], [7.27, 8.31, 6.556], [3.68, 3.425, 0.341], [5.858, 6.002, 6.893], [1.634, 6.721, 3.925], [4.85, 1.063, 8.625], [0.432, 9.222, 4.58], [5.745, 6.383, 9.683], [6.857, 1.249, 5.199], [9.713, 10.739, 10.18], [2.631, 10.336, 7.116], [6.075, 0.984, 2.523], [6.35, 2.644, 0.581], [3.661, 10.533, 3.667], [9.899, 8.251, 10.705], [1.227, 4.174, 8.369], [5.299, 10.422, 6.161], [7.993, 4.857, 5.543], [4.344, 7.938, 2.449], [1.706, 5.417, 1.277], [4.637, 8.235, 8.025], [2.366, 3.161, 2.946], [1.297, 10.607, 10.649], [10.702, 5.595, 10.168], [9.591, 10.771, 6.0], [6.755, 8.679, 9.687], [5.008, 2.913, 3.666], [6.151, 6.557, 4.27], [1.028, 2.865, 0.262], [10.204, 6.709, 1.989], [7.668, 1.433, 9.475], [6.209, 9.558, 3.937], [2.662, 5.58, 6.385], [7.314, 4.263, 9.776], [0.437, 0.96, 7.576], [1.464, 8.127, 9.847], [4.063, 6.271, 0.561], [7.752, 3.119, 3.29], [1.333, 7.936, 6.821], [4.05, 9.416, 0.108], [8.48, 10.412, 3.75], [3.659, 8.21, 5.417], [9.291, 2.436, 6.982], [8.974, 1.609, 1.168]], "Sr": [[10.175, 6.967, 7.912], [2.659, 1.829, 8.01], [4.575, 4.51, 5.346], [8.286, 6.198, 0.107], [5.759, 0.378, 10.688], [3.22, 6.353, 8.722]], "Ti": [[10.776, 1.145, 0.543], [9.368, 3.041, 2.441], [7.403, 6.587, 5.516], [8.089, 2.742, 10.578], [0.988, 2.7, 3.906], [0.452, 6.886, 0.611], [6.464, 7.638, 8.232], [4.461, 8.982, 3.908], [6.494, 4.721, 8.076], [2.848, 6.554, 2.265], [5.803, 1.308, 7.22]]}}, "structure_relaxed_by_dft": {"cubic_cell_side_angstrom": 10.839, "positions_angstrom": {"Al": [[7.119, 10.444, 2.683], [2.34, 9.17, 0.198], [2.25, 3.66, 1.255], [4.042, 9.356, 6.841], [10.695, 1.752, 6.077], [6.197, 2.901, 2.376], [0.145, 9.409, 9.722], [9.078, 9.629, 0.648], [1.184, 4.629, 6.654], [5.603, 6.213, 2.63], [2.204, 7.116, 5.558], [0.229, 3.852, 9.788]], "Hf": [[7.593, 10.093, 5.638], [10.449, 10.728, 3.711], [5.236, 4.455, 10.779], [4.952, 1.064, 4.385], [0.791, 9.867, 6.495], [8.047, 2.91, 5.414], [10.468, 6.204, 4.002], [5.378, 7.864, 0.222], [9.244, 0.755, 8.259]], "O": [[6.635, 7.189, 1.543], [8.899, 7.259, 4.654], [6.05, 4.683, 1.852], [1.808, 8.018, 1.457], [6.638, 3.147, 7.027], [7.438, 9.808, 1.124], [1.125, 3.123, 5.801], [10.332, 10.246, 1.725], [4.802, 4.237, 8.708], [10.654, 4.225, 3.383], [9.918, 2.468, 9.676], [10.817, 5.656, 5.938], [4.363, 1.995, 6.135], [9.026, 4.071, 1.049], [9.769, 2.119, 4.482], [7.878, 6.308, 8.266], [1.041, 0.901, 4.867], [3.967, 5.563, 3.217], [10.328, 9.456, 8.095], [0.239, 1.666, 2.414], [7.467, 0.159, 7.437], [7.284, 8.295, 6.561], [3.675, 3.378, 0.344], [5.879, 5.998, 6.864], [1.621, 6.714, 3.916], [4.857, 1.062, 8.622], [0.446, 9.189, 4.581], [5.725, 6.376, 9.659], [6.866, 1.237, 5.192], [9.693, 10.723, 10.173], [2.645, 10.337, 7.108], [6.068, 0.979, 2.523], [6.35, 2.641, 0.59], [3.677, 10.476, 3.651], [9.884, 8.24, 10.69], [1.221, 4.181, 8.356], [5.309, 10.405, 6.157], [7.99, 4.873, 5.444], [4.351, 7.907, 2.428], [1.706, 5.391, 1.268], [4.635, 8.219, 8.009], [2.359, 3.15, 2.943], [1.293, 10.587, 10.636], [10.676, 5.577, 10.151], [9.609, 10.765, 5.98], [6.734, 8.683, 9.683], [5.026, 2.904, 3.69], [6.109, 6.624, 4.255], [1.009, 2.853, 0.259], [10.189, 6.693, 1.979], [7.64, 1.426, 9.465], [6.21, 9.568, 3.951], [2.651, 5.58, 6.365], [7.281, 4.259, 9.772], [0.44, 0.966, 7.581], [1.449, 8.111, 9.834], [4.072, 6.23, 0.571], [7.755, 3.093, 3.279], [1.342, 7.926, 6.837], [4.041, 9.39, 0.094], [8.482, 10.409, 3.741], [3.646, 8.207, 5.42], [9.268, 2.434, 6.965], [8.972, 1.604, 1.157]], "Sr": [[10.135, 6.971, 7.893], [2.671, 1.839, 8.017], [4.564, 4.488, 5.363], [8.287, 6.188, 0.119], [5.733, 0.384, 10.696], [3.176, 6.379, 8.698]], "Ti": [[10.761, 1.133, 0.554], [9.373, 3.034, 2.435], [7.385, 6.599, 5.475], [8.073, 2.741, 10.562], [0.988, 2.692, 3.912], [0.453, 6.869, 0.597], [6.462, 7.636, 8.23], [4.481, 8.93, 3.908], [6.465, 4.73, 8.074], [2.835, 6.531, 2.269], [5.817, 1.312, 7.218]]}}, "run_times": ["melt and quench on the learned potential PET-MAD-S 1.6 (with VASP's single points, to correct its pressure), 6 runs (97 to 102 atoms): 5,466 to 10,086 s each on 4 vCPUs (AMD EPYC).", "r²SCAN+rVV10 relaxation in VASP, 6 runs (97 to 102 atoms): 583 to 1,266 s each on 16 vCPUs (AMD EPYC, Intel Xeon).", "r²SCAN response to a field in VASP, 4 runs (97 to 102 atoms): 1,884 to 3,093 s each on 16 vCPUs (AMD EPYC).", "r²SCAN+rVV10 force constants in VASP, 4 runs (97 to 102 atoms): 582 to 1,030 s each on 16 vCPUs (AMD EPYC, Intel Xeon).", "r²SCAN+rVV10 elastic constants in VASP, 5 runs (97 to 102 atoms): 873 to 1,370 s each on 16 vCPUs (AMD EPYC, Intel Xeon).", "HSE06 levels in VASP, 4 runs (97 to 102 atoms): 188 to 259 s each on 16 vCPUs (AMD EPYC, Intel Xeon).", "r²SCAN optical spectrum in VASP, 4 runs (97 to 102 atoms): 621 to 990 s each on 16 vCPUs (AMD EPYC, Intel Xeon).", "r²SCAN+rVV10 elastic constants in VASP, with no result: 1,603 s on 16 vCPUs (AMD EPYC)."]}